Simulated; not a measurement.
{"material": "amorphous SiO₂/largely crystalline HfO₂ with an oxide layer of 75% Sr and 25% Ti", "family": "dipole layers between amorphous silica and largely crystalline hafnia", "design": {"dopant": "Ti", "codopant": "Sr", "share": 75}, "added_cations_1e14_per_cm2": {"Sr": 5.44, "Ti": 1.81}, "method": "Learned potentials made this structure. NEP89 quenched the two films, and PET-MAD relaxed them, and then, with every mass set to 25 u, melted the middle of the stack at 5000 K, held it at 3200 K for 4.5 ps, cooled it to 1400 K in 9 ps and then to 100 K, and relaxed it. r²SCAN at 500 eV (PAW, Γ point, dipole correction) then relaxed it for up to 12 steps, towards 0.12 eV/Å. Atoms tagged 0 stayed where the potentials put them, and those tagged 2 moved as one body. The undoped stacks' and crystalline oxides' values were calculated beforehand in the DFT code, with the same PAW files. A threshold shift is the vacuum step of a blank, which is the same stack with a layer of HfO₂, less this stack's.", "check_against_measurements": "This method missed its check: for six elements, differences between mean shifts were 0.32 V off, where 0.25 was allowed and predicting no change gives 0.44. That supports a large change's direction, and not its size. The other quantities are unchecked. Measured with Sr alone, in other stacks: the most negative of five caps of unknown dose (Kirsch et al., Applied Physics Letters, 2008), whose shifts were 0.25 to 0.6 V in size (Sivasubramani et al., VLSI Symposium 2007). Measured with Ti alone, in other stacks: about +0.25 V for 1 nm of its oxide (Maeng et al., Applied Physics Letters 96, 082905, 2010).", "limits": "There is no silicon channel, gate metal or fixed charge, and the layer was put at the interface by hand. The potentials have no explicit long-range electrostatics. PET-MAD's energies favour large dipoles more than r²SCAN's do, so it probably exaggerates differences between layers. The slab's free faces can set its gap. The melt's height is fixed by an assumed volume for each oxide, which the added thickness mostly repeats.", "note": "This is one small glass. Its step scatters from glass to glass by 0.6 to 1.2 V, depending on the layer, so only the mean of many is a prediction. A state's shares are as the DFT code divides it among the atoms, and another division would give other shares.", "zero_of_the_shifts": "The blank only adds HfO₂ to HfO₂, which should shift nothing, yet its vacuum step lies 0.26 ± 0.05 V from that of the stack with no layer, for an unknown cause. So the zero of these shifts is unsure by about that much, and those from the blank were mostly more negative than the measured ones.", "threshold_shift_of_all_cells_V": {"mean": -0.927, "standard_error": 0.08, "cells": 128, "mean_from_the_stack_with_no_layer": -0.662}, "r2SCAN": {"vacuum_step_hafnia_less_silica_eV": -0.286, "slab_gap_eV": 3.75, "highest_filled_state_shares": {"Si": 0.0, "O": 0.95, "Hf": 0.04, "Ti": 0.0, "Sr": 0.0}, "lowest_empty_state_shares": {"Si": 0.02, "O": 0.2, "Hf": 0.01, "Ti": 0.77, "Sr": 0.0}, "threshold_shift_V": -1.736, "largest_force_left_eV_per_angstrom": 0.114, "dopants": {"Sr": {"effective_coordination_number": 5.73, "oxygen_bond_angstrom": 2.542, "share_of_its_oxygens_on_Si": 0.54, "share_of_its_oxygens_on_Hf": 0.57}, "Ti": {"effective_coordination_number": 4.83, "oxygen_bond_angstrom": 1.874, "share_of_its_oxygens_on_Si": 0.56, "share_of_its_oxygens_on_Hf": 0.33}}, "Si_O_Si_bridges": 40, "oxygens_on_one_Si": 16, "O_O_bonds": 0}, "structure_from_the_learned_potentials": {"cell_angstrom": [10.5, 10.5, 29.0], "elements": "Si O Si O Si O Si Si O O O Si O Si O O O Si O O O O Si O Si O O O O Si O O O O O O Si Si Si Si Si O O O O O Si O O O O O O O O O Si O O O Si Si O O O Si O Si O O Si Si O O Hf Hf O O Hf O Hf O O O O Hf Hf O Hf O Hf O O Hf O O O O O Hf O Hf O O O O Hf O O O O Hf O O Hf O O Hf Hf O O Hf O Hf Hf O Hf O O O Hf O O O Hf O O O O O O Hf Hf O O O Ti Sr Ti O O O Sr O O Sr O O Sr O Sr Sr", "tags": "010100001111110111111101100110010010111010000111100000100001010011010010121221122121122112221112211121211111221211112211122212121221221222121222111111111111111111", "positions_angstrom": [[3.743, 9.258, 7.411], [3.602, 3.932, 10.779], [0.996, 9.025, 6.569], [4.721, 1.681, 11.393], [5.669, 6.847, 7.577], [3.729, 0.395, 7.624], [1.188, 6.043, 6.25], [9.689, 3.949, 6.018], [7.268, 1.429, 11.554], [1.896, 7.611, 13.091], [8.244, 5.468, 13.725], [7.392, 2.191, 10.089], [0.372, 8.805, 15.004], [2.977, 8.853, 13.228], [6.398, 7.084, 9.002], [7.02, 7.781, 13.329], [7.283, 3.569, 17.187], [7.178, 6.242, 12.85], [0.278, 4.684, 10.077], [9.873, 10.406, 10.681], [3.225, 1.972, 15.243], [0.598, 2.196, 10.636], [3.985, 4.706, 6.371], [9.832, 3.853, 12.366], [8.559, 3.082, 16.273], [5.349, 4.508, 5.445], [6.988, 3.467, 7.279], [8.788, 2.971, 10.05], [6.307, 3.398, 10.293], [10.188, 5.199, 8.684], [9.614, 4.097, 7.646], [0.202, 6.179, 14.256], [8.946, 6.193, 8.968], [3.477, 3.138, 6.61], [2.36, 10.309, 13.226], [4.702, 2.614, 8.691], [5.08, 4.362, 14.095], [9.949, 8.809, 11.039], [4.729, 2.967, 10.269], [4.295, 1.884, 7.307], [5.945, 1.61, 12.537], [2.595, 9.152, 6.261], [4.532, 5.652, 7.621], [8.241, 4.316, 5.313], [0.747, 9.041, 8.18], [3.685, 8.486, 14.722], [0.37, 7.728, 13.816], [8.616, 8.273, 10.287], [0.99, 8.329, 10.555], [8.18, 1.117, 6.275], [0.695, 7.567, 5.903], [9.844, 1.242, 8.284], [0.072, 10.287, 6.081], [0.232, 5.026, 5.432], [1.724, 0.251, 9.639], [2.716, 5.594, 5.846], [6.854, 4.629, 6.128], [5.634, 1.477, 6.494], [7.288, 1.22, 8.686], [5.708, 5.536, 13.069], [9.772, 1.103, 6.633], [10.077, 3.457, 10.881], [5.046, 8.304, 7.074], [3.22, 8.6, 8.804], [7.436, 6.164, 11.233], [7.811, 6.918, 9.859], [6.85, 6.189, 6.637], [1.779, 9.142, 9.385], [0.929, 5.877, 7.861], [10.278, 2.436, 5.834], [0.209, 0.912, 9.693], [7.044, 1.832, 7.189], [6.718, 6.722, 18.108], [3.083, 3.084, 21.674], [5.364, 8.288, 17.86], [1.834, 6.575, 23.261], [5.937, 4.83, 23.684], [4.516, 3.262, 18.046], [2.95, 10.11, 19.48], [0.687, 4.826, 23.687], [1.834, 3.078, 23.26], [4.159, 1.276, 20.056], [8.332, 3.077, 21.675], [7.133, 1.478, 19.388], [9.956, 3.108, 18.377], [9.746, 8.326, 22.156], [7.084, 3.078, 23.261], [6.986, 4.651, 19.485], [3.188, 3.119, 19.539], [0.69, 8.326, 23.681], [4.496, 8.33, 22.156], [5.611, 10.079, 21.871], [3.509, 4.556, 13.751], [5.683, 4.869, 17.759], [8.548, 2.879, 14.643], [0.689, 1.328, 23.684], [8.331, 6.581, 21.674], [9.606, 1.255, 20.051], [9.498, 4.917, 20.027], [5.634, 8.934, 14.077], [3.13, 4.831, 23.633], [8.143, 6.412, 19.535], [0.36, 6.574, 21.871], [1.852, 4.235, 16.876], [1.664, 8.264, 19.959], [1.4, 9.906, 18.064], [8.156, 10.225, 19.626], [9.532, 6.589, 18.089], [0.362, 3.078, 21.87], [3.08, 10.077, 21.673], [9.252, 8.274, 20.054], [9.747, 4.826, 22.158], [4.266, 4.959, 20.034], [4.297, 8.493, 12.355], [0.077, 1.132, 18.117], [1.529, 6.786, 17.846], [8.381, 1.331, 23.632], [1.833, 10.076, 23.258], [0.25, 8.272, 18.557], [1.861, 1.645, 19.024], [9.68, 4.325, 16.211], [9.747, 1.328, 22.157], [5.938, 1.328, 23.686], [7.082, 6.579, 23.26], [8.276, 3.093, 19.556], [3.131, 8.328, 23.631], [2.935, 6.546, 19.49], [3.131, 1.33, 23.626], [4.226, 8.282, 19.858], [8.378, 4.829, 23.629], [4.496, 4.829, 22.157], [1.78, 4.736, 19.503], [8.382, 8.329, 23.633], [8.331, 10.08, 21.675], [0.324, 4.948, 18.076], [5.61, 3.078, 21.872], [3.081, 6.578, 21.674], [5.939, 8.331, 23.683], [9.434, 9.891, 18.088], [0.358, 10.077, 21.871], [4.194, 6.487, 17.747], [4.499, 1.328, 22.155], [7.085, 10.078, 23.262], [5.61, 6.58, 21.869], [5.327, 4.778, 15.65], [4.057, 9.94, 17.802], [1.77, 2.837, 15.697], [9.44, 0.412, 14.757], [9.734, 4.451, 14.157], [8.707, 1.528, 16.804], [0.733, 1.374, 16.2], [9.907, 8.384, 12.603], [3.58, 6.075, 11.727], [0.922, 3.358, 14.205], [5.992, 8.962, 16.024], [2.464, 10.206, 15.89], [6.632, 9.322, 18.896], [5.693, 2.925, 13.495], [2.567, 2.269, 12.655], [5.961, 0.319, 13.516], [2.763, 6.138, 15.653], [5.764, 1.262, 17.449]]}, "structure_after_r2SCAN": {"cell_angstrom": [10.5, 10.5, 29.0], "elements": "Si O Si O Si O Si Si O O O Si O Si O O O Si O O O O Si O Si O O O O Si O O O O O O Si Si Si Si Si O O O O O Si O O O O O O O O O Si O O O Si Si O O O Si O Si O O Si Si O O Hf Hf O O Hf O Hf O O O O Hf Hf O Hf O Hf O O Hf O O O O O Hf O Hf O O O O Hf O O O O Hf O O Hf O O Hf Hf O O Hf O Hf Hf O Hf O O O Hf O O O Hf O O O O O O Hf Hf O O O Ti Sr Ti O O O Sr O O Sr O O Sr O Sr Sr", "tags": "010100001111110111111101100110010010111010000111100000100001010011010010121221122121122112221112211121211111221211112211122212121221221222121222111111111111111111", "positions_angstrom": [[3.743, 9.258, 7.411], [3.516, 3.87, 10.691], [0.996, 9.025, 6.569], [4.723, 1.65, 11.319], [5.669, 6.847, 7.577], [3.729, 0.395, 7.624], [1.188, 6.043, 6.25], [9.689, 3.949, 6.018], [7.277, 1.473, 11.516], [1.766, 7.516, 13.008], [8.016, 5.481, 13.778], [7.366, 2.225, 10.055], [0.237, 8.674, 14.96], [2.848, 8.769, 13.038], [6.398, 7.084, 9.002], [6.908, 7.801, 13.176], [7.132, 3.556, 17.052], [7.05, 6.236, 12.781], [0.291, 4.654, 10.058], [9.836, 10.396, 10.661], [2.944, 1.928, 14.948], [0.49, 2.19, 10.683], [3.985, 4.706, 6.371], [9.454, 3.962, 12.194], [8.334, 3.02, 16.064], [5.349, 4.508, 5.445], [6.988, 3.467, 7.279], [8.751, 2.996, 9.89], [6.278, 3.429, 10.281], [10.188, 5.199, 8.684], [9.614, 4.097, 7.646], [0.039, 6.095, 14.121], [8.946, 6.193, 8.968], [3.477, 3.138, 6.61], [2.21, 10.212, 12.981], [4.702, 2.614, 8.691], [4.95, 4.378, 13.946], [9.905, 8.802, 10.996], [4.712, 2.96, 10.258], [4.295, 1.884, 7.307], [5.934, 1.64, 12.476], [2.595, 9.152, 6.261], [4.532, 5.652, 7.621], [8.241, 4.316, 5.313], [0.747, 9.041, 8.18], [3.574, 8.469, 14.531], [0.247, 7.642, 13.736], [8.577, 8.294, 10.225], [0.956, 8.327, 10.53], [8.18, 1.117, 6.275], [0.695, 7.567, 5.903], [9.844, 1.242, 8.284], [0.072, 10.287, 6.081], [0.232, 5.026, 5.432], [1.699, 0.269, 9.65], [2.716, 5.594, 5.846], [6.854, 4.629, 6.128], [5.634, 1.477, 6.494], [7.288, 1.22, 8.686], [5.562, 5.554, 12.905], [9.772, 1.103, 6.633], [9.971, 3.469, 10.821], [5.046, 8.304, 7.074], [3.22, 8.6, 8.804], [7.456, 6.132, 11.203], [7.804, 6.913, 9.85], [6.85, 6.189, 6.637], [1.776, 9.156, 9.393], [0.929, 5.877, 7.861], [10.278, 2.436, 5.834], [0.174, 0.912, 9.705], [7.044, 1.832, 7.189], [6.505, 6.688, 17.846], [2.909, 3.026, 21.301], [5.167, 8.241, 17.573], [1.66, 6.518, 22.888], [5.764, 4.772, 23.312], [4.304, 3.161, 17.696], [2.748, 10.06, 19.141], [0.514, 4.769, 23.314], [1.661, 3.02, 22.888], [3.969, 1.215, 19.679], [8.159, 3.02, 21.302], [6.936, 1.411, 19.132], [9.816, 3.037, 18.095], [9.572, 8.268, 21.784], [6.911, 3.021, 22.888], [6.805, 4.63, 19.276], [2.975, 3.049, 19.168], [0.516, 8.269, 23.308], [4.323, 8.272, 21.783], [5.438, 10.022, 21.498], [3.385, 4.519, 13.556], [5.424, 4.843, 17.662], [8.331, 2.792, 14.449], [0.516, 1.271, 23.311], [8.158, 6.523, 21.301], [9.425, 1.16, 19.681], [9.33, 4.875, 19.65], [5.497, 8.937, 13.88], [2.957, 4.774, 23.26], [7.976, 6.376, 19.194], [0.186, 6.517, 21.498], [1.662, 4.13, 16.619], [1.46, 8.205, 19.58], [1.194, 9.874, 17.746], [7.975, 10.159, 19.264], [9.326, 6.53, 17.716], [0.188, 3.021, 21.498], [2.907, 10.02, 21.3], [9.084, 8.23, 19.672], [9.573, 4.768, 21.785], [4.139, 4.913, 19.591], [4.146, 8.418, 12.139], [-0.118, 1.068, 17.806], [1.334, 6.702, 17.512], [8.208, 1.274, 23.259], [1.659, 10.019, 22.885], [0.052, 8.213, 18.152], [1.676, 1.584, 18.672], [9.496, 4.228, 15.984], [9.573, 1.271, 21.784], [5.765, 1.27, 23.313], [6.909, 6.521, 22.887], [8.059, 3.037, 19.175], [2.958, 8.271, 23.258], [2.713, 6.514, 19.148], [2.957, 1.272, 23.253], [4.036, 8.237, 19.514], [8.205, 4.772, 23.256], [4.323, 4.772, 21.784], [1.608, 4.699, 19.216], [8.208, 8.271, 23.26], [8.157, 10.022, 21.302], [0.124, 4.896, 17.804], [5.437, 3.021, 21.499], [2.908, 6.521, 21.301], [5.766, 8.273, 23.311], [9.215, 9.81, 17.659], [0.184, 10.02, 21.498], [3.983, 6.468, 17.447], [4.325, 1.271, 21.782], [6.911, 10.021, 22.889], [5.437, 6.523, 21.497], [5.166, 4.792, 15.488], [3.848, 9.872, 17.457], [1.477, 2.784, 15.401], [9.006, 0.085, 14.779], [9.522, 4.41, 14.004], [8.424, 1.482, 16.647], [0.426, 1.304, 15.85], [9.806, 8.349, 12.546], [3.383, 6.008, 11.587], [0.73, 3.367, 13.875], [5.912, 8.987, 15.784], [2.243, 10.19, 15.6], [6.401, 9.288, 18.626], [5.61, 2.947, 13.396], [2.486, 2.189, 12.484], [5.933, 0.331, 13.425], [2.604, 6.05, 15.411], [5.548, 1.188, 17.214]]}, "run_times": ["melt and quench of 2 cells with the learned potential PET-MAD, 64 runs (162 atoms): 2,042 to 5,028 s each on 4 vCPUs (AMD EPYC, Intel Xeon).", "r²SCAN relaxation, 128 runs (162 atoms): 118 to 1,230 s each on 16 vCPUs (AMD EPYC, Intel Xeon).", "HSE06 single point, 4 runs (162 atoms): 370 to 527 s each on 16 vCPUs (AMD EPYC)."]}